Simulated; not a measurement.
{"formula": "Rb3P", "space_group": "P6_3/mmc", "property": "band gap", "method": {"name": "HSE06, without phonons or spin–orbit coupling, but for the values that name the coupling", "program": "dft", "known_error": "In our tests on 27 semiconductors to which it gave under 1 eV, HSE06 missed the measured gap by 0.2 eV on average."}, "values": {"band_gap_eV": 0.49, "gap_type": "indirect", "valence_top_at": "M", "conduction_bottom_at": "Γ", "least_direct_gap_eV": 0.68, "least_direct_gap_at": "Γ", "band_gap_with_spin_orbit_eV": 0.49}, "structure": {"cell": {"a": 5.908, "c": 10.427}, "sites": [["Rb", "2b", 0, 0, 0.25], ["Rb", "4f", "1/3", "2/3", 0.5814], ["P", "2c", "1/3", "2/3", 0.25]], "relaxed_in": "r²SCAN+rVV10", "starting_structure": "a calculated one from the Alexandria database"}, "ground_state": {"method": "r²SCAN+rVV10", "program": "dft", "energy_above_hull_meV_per_atom": 0, "band_gap_eV": 0.19, "magnetic_order": "none"}, "notes_on_the_results": {"notes": ["Spin–orbit coupling doesn't change the gap in r²SCAN on this structure, and so is taken not to change HSE06's."]}, "run_times": {"this_property": ["HSE06 single point with band energies, 2 runs (8 atoms, 75 k-points): 19 s (bands at 5 k-points) and 22 s (bands at 3 k-points) on 16 vCPUs (Intel Xeon).", "r²SCAN single point, 2 runs (8 atoms): 5 s (48 k-points) and 9 s (196 k-points) on 4 vCPUs (AMD EPYC).", "r²SCAN single point with band energies, 2 runs (8 atoms, 81 k-points): 8 s (bands at 18 k-points) and 15 s (bands at 57 k-points) on 4 vCPUs (Intel Xeon).", "r²SCAN+SOC single point with band energies (8 atoms, 75 k-points, with a search for the band edges over many further k-points): 8 s on 16 vCPUs (Intel Xeon).", "Together these used 16 vCPU-minutes.", "Of these, the runs added for a study of the band edges with spin–orbit coupling (methods run: r²SCAN, r²SCAN+SOC) used 4.6 vCPU-minutes.", "A calculation may also rest on runs that weren't added for it."]}}